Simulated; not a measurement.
{"formula": "KNa3Ag2Sb2", "space_group": "Pm", "property": "relaxed structure and formation energy", "method": {"name": "r²SCAN+rVV10", "program": "dft"}, "notes": ["A learned potential took the relaxation's first steps, and DFT finished it. No distortion of lower symmetry was looked for, except any that an order of spins or orbitals brings, so the crystal may be unstable against one.", "The values with spin–orbit coupling rest on a further run, with no atom moved. All the others leave it out.", "The hull is built from a list of measured and predicted phases of these elements, in the same method. Most of those were relaxed by a learned potential and then loosely by DFT, which in a few left the potential's cell as it was.", "In our tests the cohesive energies of 22 transition metals missed by 0.4 eV per atom on average, and a compound carries its elements' errors in proportion.", "A label such as Na1 counts that element's sites, in the structure's order.", "The formation energy is relative to bcc K, bcc Na, fcc Ag and rhombohedral Sb.", "Our list of phases has no other structure of this formula, so none was compared.", "Without spin–orbit coupling, a narrow gap in r²SCAN+rVV10 of a compound of Sb, Te, Hg or Tl can be too wide as well as too narrow."], "structure": {"cell": {"a": 5.976, "b": 5.785, "c": 6.534, "beta": 100.24}, "sites": [["K", "1a", 0, 0, 0], ["Na", "1a", 0.3706, 0, 0.6585], ["Na", "1b", 0.091, 0.5, 0.3542], ["Na", "1b", 0.7284, 0.5, 0.6843], ["Ag", "2c", 0.5507, 0.2513, 0.182], ["Sb", "1a", 0.8244, 0, 0.4723], ["Sb", "1b", 0.2823, 0.5, 0.8864]], "relaxed_in": "r²SCAN+rVV10", "before_relaxation": {"source": "a calculated one from the Open Quantum Materials Database", "space_group": "Pm", "cell": {"a": 6.085, "b": 5.882, "c": 6.462, "beta": 101.12}, "sites": [["K", "1a", 0, 0, 0], ["Na", "1a", 0.3638, 0, 0.6509], ["Na", "1b", 0.0664, 0.5, 0.3491], ["Na", "1b", 0.7068, 0.5, 0.6834], ["Ag", "2c", 0.5406, 0.2517, 0.1735], ["Sb", "1a", 0.8155, 0, 0.47], ["Sb", "1b", 0.2609, 0.5, 0.8772]]}}, "values": {"formation_energy_eV_per_atom": -0.416, "energy_above_hull_meV_per_atom": 20, "cohesive_energy_eV_per_atom": 2.45, "band_gap_eV": 0.9, "gap_is_direct": false, "least_direct_gap_eV": 1.24, "density_g_per_cm3": 4.24, "volume_Å3_per_atom": 27.79, "magnetic_order": "none", "formation_energy_with_spin_orbit_eV_per_atom": -0.416, "band_gap_with_spin_orbit_eV": 0.87, "least_direct_gap_with_spin_orbit_eV": 1.2, "dimensions_of_bonding": 3, "is_polar": true, "nearest_neighbours_Å": {"Ag–Sb": 2.7, "Na–Sb": 3.16, "Na–Na": 3.32, "K–Na": 3.41}, "neighbours": {"K": "6 Na at 3.41 to 4.02 Å, 4 Sb (1 at 3.42, 1 at 3.43 and 2 at 3.49 Å) and 4 Ag (2 at 3.45 and 2 at 3.60 Å)", "Na1": "4 Sb (1 at 3.16, 1 at 3.27 and 2 at 3.34 Å), 2 K at 3.41 and 4.02 Å, 4 Na (2 at 3.58 and 2 at 3.73 Å) and 4 Ag (2 at 3.70 and 2 at 3.76 Å)", "Na2": "4 Na (1 at 3.32, 2 at 3.73 and 1 at 4.03 Å), 4 Sb (1 at 3.45 and 3 at 3.46 Å), 4 Ag (2 at 3.46 and 2 at 3.53 Å) and 2 K at 3.68 Å", "Na3": "4 Sb (1 at 3.18, 2 at 3.30 and 1 at 3.34 Å), 4 Na (1 at 3.32, 2 at 3.58 and 1 at 4.03 Å), 4 Ag (2 at 3.57 and 2 at 3.87 Å) and 2 K at 3.75 Å", "Ag": "2 Sb at 2.70 Å, 2 Ag at 2.88 and 2.91 Å, 2 K at 3.45 and 3.60 Å and 6 Na at 3.46 to 3.87 Å", "Sb1 and Sb2": "2 Ag at 2.70 Å (65° apart), 6 Na at 3.16 to 3.46 Å and 2 K at 3.42 to 3.49 Å"}, "lowest_mixture_of_other_formulas": [{"formula": "Na2AgSb", "space_group": "Cmcm", "share_of_atoms": 0.5, "formation_energy_eV_per_atom": -0.419, "structure_is_from": "the Materials Project"}, {"formula": "K3Ag3Sb2", "space_group": "R-3m", "share_of_atoms": 0.333, "formation_energy_eV_per_atom": -0.398, "structure_is_by_analogy": true}, {"formula": "Na3Sb", "space_group": "P6_3/mmc", "share_of_atoms": 0.167, "formation_energy_eV_per_atom": -0.56, "structure_is_from": "the Materials Project"}], "energy_above_that_mixture_meV_per_atom": 20}, "notes_on_the_results": {"notes": ["No moments survive from a start with parallel spins.", "The band gap is indirect, from the zone-boundary point k = (0.5, 0, −0.5) to Γ. The least direct gap lies at the zone-boundary point k = (0.5, 0, −0.5). Here k is in the reciprocal axes of the conventional cell."], "on_the_method": {"known_error": "On compounds with a large volume per atom in our tests, it missed measured formation enthalpies by 0.06 eV per atom and volumes by 1.7% on average. Its competing phases and elements may have used any of our builds. Put on one zero, their energies agreed within 0.13 meV per atom in nine of ten, but about one magnetic run in fifty ended in another state."}}, "run_times": {"relaxation_and_ground_state": ["The learned potential PET-MAD, first guess at the structure, which DFT may not use (8 atoms): 10 s on 4 vCPUs (AMD EPYC).", "r²SCAN+rVV10 single point, 3 runs (8 atoms): from 18 s (54 k-points) to 31 s (168 k-points) on 4 vCPUs (Intel Xeon), summing to 75 s.", "r²SCAN+rVV10 relaxation (8 atoms, 90 k-points, 5 steps): 17 s on 16 vCPUs (Intel Xeon).", "r²SCAN+rVV10 single point with band energies (8 atoms, 120 k-points, bands at 176 k-points): 20 s on 16 vCPUs (Intel Xeon).", "r²SCAN+rVV10 single point with band energies (8 atoms, 120 k-points, bands at 10 k-points): 32 s on 4 vCPUs (Intel Xeon).", "r²SCAN+rVV10+SOC single point with band energies (8 atoms, 54 k-points, bands at 12 k-points): 14 s on 16 vCPUs (Intel Xeon).", "Together these used 21 vCPU-minutes."]}}